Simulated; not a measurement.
{"formula": "Y4RuSb", "space_group": "C2/c", "property": "orbital make-up of the electronic states", "method": {"name": "r²SCAN, with Löwdin's projections of the states", "program": "our DFT code", "known_error": "In our tests on 61 crystals, our DFT code and VASP agreed within 0.05 eV on a centre and 1 point on a share nine times in ten, but another choice of orbitals often changes a share by 10 to 60% of itself, and typically moves a centre by 0.1 eV, or by 0.3 for an early metal's d and 0.7 for a metal's p."}, "notes": ["Our DFT code projects the states on free atoms' orbitals, made orthogonal by Löwdin's method, and our own script averages over energy, so counts and shares are approximate.", "A shell's centre is the mean energy of the middle 80% of its filled states, over all its element's atoms, and its marks are the means around their 10% and 90% points. Its count includes its share of the bonds, so a formally empty shell has one too.", "Energies are from the Fermi level, and states are counted down to −12 eV, or −17 for Y 4d, Sb 5s and Sb 5p. A shell may have gaps between its marks, so its centre is a mean and needn't be a level. Weight in a distant band can pull a mark far out, and the centre too.", "Densities of states are of both spins, and are converged to about 5%, except beside narrow peaks and in dips. Those at the Fermi level are averaged over about 0.1 eV, so beside a steep edge they take in its tail.", "The rest of the states lies in shells that aren't named, such as most elements' outer s, or in no orbital, as between the atoms. Most metals' empty p shells aren't projected on, so their neighbours' counts and shares take in part of that weight.", "The d shell of Y is wide enough to take in part of the neighbours' states, so its weight in the filled states and at the Fermi level can be too high.", "These states are calculated without spin–orbit coupling, which would split Sb 5p."], "values": {"filled_shells": {"Y 4d": {"electrons_per_atom": 2.0, "centre_eV": -1.74, "lower_mark_eV": -4.0, "upper_mark_eV": -0.2}, "Ru 4d": {"electrons_per_atom": 7.4, "centre_eV": -2.2, "lower_mark_eV": -2.9, "upper_mark_eV": -1.3}, "Sb 5s": {"electrons_per_atom": 1.5, "centre_eV": -9.83, "lower_mark_eV": -10.0, "upper_mark_eV": -8.4}, "Sb 5p": {"electrons_per_atom": 3.9, "centre_eV": -3.1, "lower_mark_eV": -4.2, "upper_mark_eV": -1.5}}, "states_at_the_fermi_level_per_eV_per_atom": 0.86, "mean_states_per_eV_per_atom_in_ranges_from_the_fermi_level": {"−1.5 to 0 eV": 0.71, "−0.3 to 0 eV": 0.8, "0 to 0.3 eV": 0.85, "0 to 1.5 eV": 0.96}, "shares_at_the_fermi_level_percent": {"Y 4d": 73, "Ru 4d": 4, "Sb 5p": 4, "the rest": 19}, "states_at_the_fermi_level_per_eV_per_atom_of_its_element": {"Y 4d": 0.94, "Ru 4d": 0.21, "Sb 5s": 0.023, "Sb 5p": 0.19}}, "structure": {"cell": {"a": 9.048, "b": 13.427, "c": 6.256, "beta": 118.12}, "sites": [["Y", "8f", 0.1127, 0.1727, 0.0781], ["Y", "8f", 0.2225, 0.433, 0.3215], ["Ru", "4e", 0, 0.0006, 0.25], ["Sb", "4e", 0, 0.6273, 0.25]], "relaxed_in": "r²SCAN", "starting_structure": "a calculated one from the Alexandria database"}, "ground_state": {"method": "r²SCAN", "program": "our DFT code", "energy_above_hull_meV_per_atom": 62, "magnetic_order": "none"}, "notes_on_the_results": {"notes": ["Within 1.5 eV of the Fermi level the density of states, per eV and atom and averaged over about 0.1 eV, is highest (1.19) at +1.30 eV. Within 1.5 eV of the Fermi level it is lowest (0.56) at −1.45 eV."]}, "run_times": {"this_property": ["Our DFT code, r²SCAN single point with density of states (12 atoms, 175 k-points, 1,200-point k-mesh for the density of states): 1.8 min on 16 vCPUs (Intel Xeon)."]}}